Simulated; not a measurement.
{"formula": "SrMg3Cu", "space_group": "Pm-3m", "property": "optical response and colour of a metal", "method": {"name": "r²SCAN", "program": "dft", "known_error": "In our tests on 21 metals, its reflectance near 633 nm missed the measured one by 4 percentage points in the median, but by 19 to 28 in copper, TiN and AuAl₂, and in an earlier test by 38 in VN."}, "notes": ["The spectrum is that of independent particles, without local fields or spin–orbit coupling. The free electrons' damping isn't calculated, but taken as 0.1 eV. The transitions between bands are smeared by 0.1 eV, and their lifetimes, which would smooth peaks and dips, are left out.", "A reflectance is a flat surface's at normal incidence, and the colour is that of its mirror reflection in daylight. They and ε are means over polarisations. The film is free-standing and has that mean ε, and the sunlight is AM1.5G. The sphere is far smaller than the wavelength, and a value for a range is a mean over photon energy.", "r²SCAN puts the filled d bands of Cu too high, so any transitions from them begin too low, in a true metal by some tenths of an eV. These are the figures of the magnetic order that is given, and can change much with that order. The plasma energy and colour can be far off if the moments are false.", "The lowest plasmon is taken as the first energy at which ε₁ rises through zero with an ε₂ under 2, or under 5 if that zero is sharp. The strongest peak of energy loss can lie far higher. Over 8 eV ε₁ often grazes zero, so the plasmon can be many eV wide, and another zero could have counted. Its energy hasn't been tested against measurement.", "The remaining notes are on the crystal's structure and ground state.", "r²SCAN can give a metal moments that are too large, or that the real one lacks, and can choose the wrong order."], "structure": {"cell": {"a": 5.05}, "sites": [["Sr", "1a", 0, 0, 0], ["Mg", "3c", 0, 0.5, 0.5], ["Cu", "1b", 0.5, 0.5, 0.5]], "relaxed_in": "r²SCAN", "starting_structure": "a calculated one from the Alexandria database"}, "values": {"unscreened_plasma_energy_of_free_electrons_eV": 4.49, "lowest_plasmon_eV": 9.99, "interband_onset_eV": null, "reflectance_percent": {"450 nm": 64, "550 nm": 62, "633 nm": 60, "650 nm": 58}, "permittivity_at_633_nm": {"ε1": -4.4, "ε2": 24}, "interband_ε2": {"0.5 eV": 19, "0.75 eV": 12, "1 eV": 15, "1.25 eV": 25, "1.5 eV": 23, "2 eV": 22, "3 eV": 8.1, "5 eV": 2.4}, "plasmonic_quality_−ε1/ε2_at_633_nm": 0.19, "colour_CIELAB": {"L*": 83, "a*": 0, "b*": -2, "C*": 2}, "sunlight_absorbed_by_an_opaque_piece_percent": 40, "daylight_through_a_10_nm_film_percent": 23, "absorption_of_a_small_sphere_in_water_um2_per_um3": {"400 to 700 nm": 18, "700 to 1350 nm": 6.4}, "mean_interband_ε2_from_800_to_2500_nm": 18}, "ground_state": {"method": "r²SCAN", "program": "dft", "energy_above_hull_meV_per_atom": 99, "magnetic_order": "ferromagnetic"}, "notes_on_the_results": {"notes": ["The mean ε₁ first rises through zero at 0.97 eV, but with an ε₂ of 16 that is too damped to count as a plasmon. The lowest zero that is sharp, or has little loss, is the plasmon at 9.99 eV.", "Up to 8 eV, the mean ε₂ of the transitions between bands has a local peak of 25 at 1.3 eV. It is already over 1 at 0.3 eV, the lowest energy that is looked at, so no onset is given. A clear window, in which it stays under 1 just above the plasmon, is looked for only where the plasmon lies under 5 eV.", "The absorption of a small sphere of it in water has no strong, clear peak between 0.5 and 5 eV, but rises to 222 μm² per μm³ by 5 eV. The sphere's plasmon needs ε₁ near −3.5 and a small ε₂."]}, "run_times": {"this_property": ["r²SCAN single point with independent-particle optics (5 atoms, 686 k-points, 74 bands, k·p interpolation between the k-points, spin-polarised): 1.9 min on 4 vCPUs (Intel Xeon)."]}}